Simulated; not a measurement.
{"material": "I4₁md TaP(001) on P2₁/m Ta₂Se₃(10-1)", "family": "joints between two conductors", "design": {"substrate": "Ta2Se3", "film": "TaP", "fit": 1}, "method": "One abrupt interface between two stoichiometric slabs in vacuum, at 0 K, with the film strained to the substrate. Indices are on the axes of each space group's standard setting. Each crystal was relaxed beforehand in r²SCAN+rVV10 in VASP. The learned potential PET-MAD ranked its faces and endings, and with D3 chose the arrangement, and but for magnetic metals and some other magnets set the film's thinning and inner displacements and each slab's far face, which DFT holds as they are. On earlier builds of our DFT code (PAW, 480 eV, dipole correction), r²SCAN+rVV10 first relaxed up to 6 Å on each side of the interface, and the same atoms of each slab alone, for up to three pairs of endings. The reported pair is the one that then had the highest work of separation less the cost of its two cuts, which is the potential's less what the bare slabs gain in DFT. The (001) of TaP is cut with its metal outermost. Wherever its bare slab's outer plane isn't yet wholly of P, the method starts that slab again with its outer bilayer slid and turned over, so that each Ta lies over an atom of P in the next bilayer, and each P over one of Ta. The film is then joined to the substrate again. PET-MAD, with D3, tries 48 placings of the two relaxed slabs as rigid bodies, and r²SCAN+rVV10 relaxes the best. That cell ends 0.19 J/m² above the first, so the first is reported. In the reported joined cell, TaP's outer plane is still wholly of Ta. The other bare slab is the search's own, and may not be its lowest.", "check_against_measurements": {"summary": "The works were compared with published values for 30 pairs. The 6 pairs of solid elements, whose values rest on estimated surface energies, were 0.27 J/m² off (root mean square), but the 24 of a metal on a carbide, nitride or boride, mostly measured as liquid drops and then raised by 28% (the median by which the solid metals' calculated surface energies exceed their liquids' measured surface tensions), were 1.3 J/m² too high on average, and their differences hardly beat predicting none (1.15 against 1.26 J/m²). The work functions of 41 faces, nearly all of elements, were 0.31 eV off, and 0.11 eV too low on average. Works between other compounds, and the distance, are unchecked. About a fifth of the library was added after this comparison: most of its magnets, ordered alloys and semimetals, every crystal of over 24 atoms, and those with Pr, Nd or a noble gas.", "properties": {"work of separation": {"bar": "missed, with an error in a change of 1.18 J/m², against a bar of 0.45 and 1.44 for predicting no change", "least_change_taken_as_resolved": "1.45 J/m²"}, "contact potential": {"bar": "missed, with an error in a change of 0.41 eV, against a bar of 0.30 and 0.82 for predicting no change", "least_change_taken_as_resolved": "0.45 eV"}}}, "warnings": ["Nothing tests how far the two crystals would react in time, or whether this interface could be grown. Other faces, endings or oxygen contents can give very different values."], "caution": "Some of these results are doubtful; see the notes after them.", "substrate": {"formula": "Ta2Se3", "space_group": "P2_1/m", "lattice_lengths_A": [6.552, 3.415, 9.216], "face": "(10-1)", "cells_in_the_ending": 1, "outer_planes_before_relaxing": "Se₂, Se at 0.5 Å, Ta at 0.8 Å, Ta₂ at 1.8 Å", "on_the_relaxed_bare_face": "each element's outermost atom lies at a depth of 0.0 Å for Se and 1.0 Å for Ta", "bare_work_function_eV": 4.64}, "film": {"formula": "TaP", "space_group": "I4_1md", "lattice_lengths_A": [3.318, 3.318, 11.35], "face": "(001)", "cells_in_the_ending": 1, "outer_planes_before_relaxing": "Ta, P at 0.9 Å, Ta at 2.8 Å", "on_the_relaxed_bare_face": "each element's outermost atom lies at a depth of 0.0 Å for P and 0.9 Å for Ta", "note": "The lattice lengths are the unstrained crystal's, and the bare levels the strained film's.", "bare_work_function_eV": 4.45}, "fit": "3 cells of TaP(001) on 1 of Ta₂Se₃(10-1), with [010] along [010], in 33.8 Å² and 50 atoms; the film is strained by +2.9% and −0.4% in the plane and −0.9% along its normal", "values": {"work_of_separation_J_per_m2": 0.83, "shortest_distance_across_A": 2.52, "contact_potential_eV": -0.19}, "standard_errors": {}, "definitions": {"work_of_separation_J_per_m2": "The energy to part the interface into two relaxed slabs, with the film still strained.", "shortest_distance_across_A": "The shortest distance between an atom of the substrate and one of the film.", "contact_potential_eV": "The film's work function less the substrate's, on the bare faces that join."}, "search": ["the learned potential PET-MAD, with D3's dispersion, relaxed 32 placings, and has a work of separation of 2.73 J/m² for this one, against its own bare slabs", "Ta₂Se₃ ends, before relaxing and in one cell of its face, in Se₂, Se at 0.5 Å, Ta at 0.8 Å, Ta₂ at 1.8 Å", "TaP ends, before relaxing and in one cell of its face, in Ta, P at 0.9 Å, Ta at 2.8 Å"], "other_endings": [], "bonding": "shortest distance across 2.52 Å (Ta–Se, the film's atom first); contacts within 1.17 times their covalent radii and 0.7 Å of both atoms' shortest: Ta–Se 14.8 per nm² at 2.52–2.80 Å, Ta–Ta 5.9 per nm² at 3.10–3.30 Å", "structure": {"cell_A": [[3.415, 0.0, 0.0], [0.0, 9.912, 0.0], [0.0, 0.0, 38.4]], "symbols": "Se Se Se Ta Ta Ta Ta Se Se Se Se Se Se Ta Ta Ta Ta Se Se Se P Ta P Ta P Ta P Ta P Ta P Ta P Ta P Ta P Ta P Ta P Ta P Ta P Ta P Ta P Ta", "substrate_atoms": 20, "positions_from_the_learned_potential_A": [[0.86, 9.64, 7.49], [2.57, 6.41, 7.36], [0.86, 3.42, 7.79], [2.57, 1.59, 8.31], [2.56, 8.29, 9.07], [0.86, 5.81, 9.19], [0.86, 2.62, 10.32], [2.57, 0.7, 10.65], [0.86, 7.7, 10.86], [2.57, 4.6, 10.96], [0.85, 2.52, 13.28], [2.56, 9.22, 13.3], [0.86, 6.32, 13.73], [2.56, 4.45, 14.13], [2.56, 1.24, 14.94], [0.85, 8.71, 15.09], [0.85, 5.48, 16.18], [2.56, 3.56, 16.68], [0.85, 0.68, 16.74], [2.56, 7.41, 16.82], [2.58, 2.29, 31.04], [0.87, 3.94, 30.16], [0.87, 2.29, 28.21], [2.57, 3.94, 27.26], [0.86, 3.95, 25.4], [2.57, 2.3, 24.48], [2.56, 3.97, 22.59], [0.86, 2.33, 21.69], [2.56, 2.36, 19.79], [0.86, 0.66, 19.22], [2.58, 8.9, 31.04], [0.87, 0.64, 30.16], [0.87, 8.9, 28.21], [2.57, 0.64, 27.26], [0.86, 0.65, 25.4], [2.57, 8.91, 24.48], [2.56, 0.65, 22.6], [0.86, 8.89, 21.7], [2.56, 8.88, 19.82], [0.86, 7.24, 18.92], [2.58, 5.59, 31.04], [0.87, 7.24, 30.16], [0.87, 5.6, 28.21], [2.57, 7.25, 27.26], [0.86, 7.26, 25.4], [2.57, 5.6, 24.48], [2.56, 7.24, 22.59], [0.86, 5.6, 21.62], [2.56, 5.59, 19.75], [0.86, 3.97, 18.84]], "relaxed_positions_A": [[0.86, 9.64, 7.49], [2.57, 6.41, 7.36], [0.86, 3.42, 7.79], [2.57, 1.59, 8.31], [2.56, 8.29, 9.07], [0.86, 5.81, 9.19], [0.86, 2.62, 10.32], [2.57, 0.7, 10.65], [0.86, 7.7, 10.86], [2.57, 4.6, 10.96], [0.86, 2.5, 13.29], [2.56, 9.18, 13.33], [0.86, 6.27, 13.75], [2.57, 4.41, 14.18], [2.56, 1.21, 14.95], [0.86, 8.69, 15.13], [0.86, 5.47, 16.21], [2.56, 3.57, 16.73], [0.86, 0.69, 16.76], [2.56, 7.4, 16.85], [2.57, 2.29, 31.15], [0.87, 3.94, 30.27], [0.86, 2.3, 28.32], [2.57, 3.95, 27.37], [0.86, 3.96, 25.51], [2.57, 2.3, 24.59], [2.57, 3.97, 22.69], [0.86, 2.32, 21.78], [2.57, 2.36, 19.88], [0.86, 0.68, 19.28], [2.57, 8.9, 31.15], [0.87, 0.64, 30.27], [0.86, 8.9, 28.32], [2.57, 0.64, 27.37], [0.86, 0.65, 25.51], [2.57, 8.91, 24.59], [2.57, 0.66, 22.7], [0.86, 8.9, 21.8], [2.57, 8.88, 19.91], [0.86, 7.25, 18.98], [2.57, 5.6, 31.15], [0.87, 7.25, 30.27], [0.86, 5.6, 28.32], [2.57, 7.25, 27.37], [0.86, 7.26, 25.51], [2.57, 5.61, 24.59], [2.57, 7.24, 22.69], [0.86, 5.6, 21.71], [2.57, 5.59, 19.83], [0.86, 3.96, 18.91]], "largest_force_eV_per_A": 0.018}, "notes_on_the_results": {"warnings": ["TaP has few states at its Fermi level, which its faces, strain or doping can therefore move, and it's calculated without spin–orbit coupling.", "Alone, the slab of TaP has rearranged, moving an atom of Ta by 2.0 Å. Its bare levels are that slab's, and the work is measured against it.", "The new slab is one more start, and not a search of the face's reconstructions, and the second joined cell is one more placing. A lower joined cell would have a higher work, and could have another line-up and dipole. The comparison with measurements had each search's own bare slabs and joined cell, so it doesn't test a work that is found this way."]}, "run_times": ["structure search with the learned potential PET-MAD and D3 (50 atoms): 98 s on 16 vCPUs (AMD EPYC).", "r²SCAN+rVV10 relaxation of a slab in our DFT code, 3 runs (20 to 50 atoms): 61 to 98 s each on 16 vCPUs (Intel Xeon).", "r²SCAN+rVV10 single point of a slab in our DFT code, 3 runs (20 to 50 atoms): 84 to 223 s each on 16 vCPUs (Intel Xeon).", "r²SCAN+rVV10 single point of a slab in our DFT code, 4 runs (30 to 50 atoms): 69 to 183 s each on 16 vCPUs (AMD EPYC).", "r²SCAN+rVV10 single point of a slab in our DFT code (20 atoms): 199 s on 8 vCPUs (Intel Xeon).", "r²SCAN+rVV10 relaxation of a slab in our DFT code, 2 runs (30 to 50 atoms): 160 to 182 s each on 8 vCPUs (AMD EPYC, Intel Xeon).", "search of a film's placings with the learned potential PET-MAD and D3 (50 atoms): 33 s on 16 vCPUs (Intel Xeon)."]}